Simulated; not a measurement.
{"formula": "Li2Sc2ZrSe6", "space_group": "C2/m", "property": "electric field gradients and quadrupole couplings", "method": {"name": "r²SCAN", "program": "dft", "known_error": "In our tests on 74 crystals, 83 quadrupole couplings of various elements lay typically 10% from the measured ones, and within 25% four times in five, though small ones can be far off."}, "notes": ["The gradients are for atoms at rest. Vzz is the tensor's principal value of largest size. A coupling is the size of eQVzz/h, for the isotope's tabulated quadrupole moment Q (Stone, IAEA, INDC(NDS)-0833, 2021). A site's number counts its element's sites in the structure's order.", "The remaining notes are on the crystal's structure and ground state.", "The gap in r²SCAN is typically 20 to 30% too narrow, by our tests."], "structure": {"cell": {"a": 6.675, "b": 11.521, "c": 6.819, "beta": 108.9}, "sites": [["Li", "4g", 0, 0.1657, 0], ["Sc", "4h", 0, 0.3334, 0.5], ["Zr", "2c", 0, 0, 0.5], ["Se", "4i", 0.2513, 0, 0.2605], ["Se", "8j", 0.2443, 0.1664, 0.7395]], "relaxed_in": "r²SCAN", "starting_structure": "a calculated one from the Alexandria database"}, "values": {"sites": {"Li": {"Vzz_1e21_V_per_m2": -0.01, "asymmetry": 0.77, "isotope": "7Li", "quadrupole_coupling_size_MHz": 0.0097, "highest_NQR_line_MHz": 0.0053}, "Sc": {"Vzz_1e21_V_per_m2": 0.63, "asymmetry": 0.75, "Vzz_axis": "towards a neighbouring Se", "isotope": "45Sc", "quadrupole_coupling_size_MHz": 3.34, "highest_NQR_line_MHz": 0.672}, "Zr": {"Vzz_1e21_V_per_m2": -1.99, "asymmetry": 0.23, "isotope": "91Zr", "quadrupole_coupling_size_MHz": 8.48, "highest_NQR_line_MHz": 2.52}, "Se1": {"Vzz_1e21_V_per_m2": -1.41, "asymmetry": 0.3}, "Se2": {"Vzz_1e21_V_per_m2": -1.93, "asymmetry": 0.22}}}, "ground_state": {"method": "r²SCAN", "program": "dft", "energy_above_hull_meV_per_atom": 8, "magnetic_order": "none"}, "run_times": {"this_property": ["r²SCAN single point with electric field gradients (11 atoms, 180 k-points): 27 s on 4 vCPUs (Intel Xeon)."]}}